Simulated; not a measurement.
{"formula": "Gd5Sn3", "space_group": "P6_3/mcm", "property": "Mössbauer parameters", "of": {"nucleus": "155Gd"}, "method": {"name": "r²SCAN", "program": "dft", "known_error": "In our tests its isomer shifts missed 17 measured ones by 0.02 mm/s on average, of a range of 0.7."}, "notes": ["The parameters are for atoms at rest. Velocities are for the γ ray of 86.5 keV. The coupling is eQVzz, for the ground level's tabulated quadrupole moment Q of +1270 mb (Stone, IAEA, INDC(NDS)-0833, 2021). A site's number counts its element's sites in the structure's order.", "The isomer shift is against a source in SmPd₃, from the density at the nucleus by a straight line that is fitted to the measured shifts of 17 sites. Thirteen of those sites are in closely related silicides, and none is in an oxide. In our tests on three metals, Vzz was 0.4 to 1.6 times the measured one.", "Spin–orbit coupling is left out, which can move the gradients at and beside Gd and Sn. In our tests it moved some heavy elements' by next to nothing, and Bi's in Bi₂Se₃ by over half.", "The gradients are those of the magnetic state, whose order, uneven filling of the orbitals or slight distortion can give a site a gradient or an asymmetry that the structure's symmetry forbids.", "The remaining notes are on the crystal's structure and ground state.", "r²SCAN can choose the wrong magnetic order in a metal."], "caution": "The crystal's structure or ground state is in some doubt; see the notes after the results.", "structure": {"cell": {"a": 9.147, "c": 6.561}, "sites": [["Gd", "4d", "1/3", "2/3", 0], ["Gd", "6g", 0.2599, 0, 0.25], ["Sn", "6g", 0.616, 0, 0.25]], "relaxed_in": "r²SCAN", "starting_structure": "a calculated one from the Open Quantum Materials Database"}, "values": {"sites": {"Gd1": {"isomer_shift_mm_per_s": 0.39, "quadrupole_coupling_mm_per_s": 1.56, "Vzz_1e21_V_per_m2": 3.55, "asymmetry": 0, "Vzz_axis": "along c (towards a neighbouring Gd)"}, "Gd2": {"isomer_shift_mm_per_s": 0.44, "quadrupole_coupling_mm_per_s": -5.97, "Vzz_1e21_V_per_m2": -13.6, "asymmetry": 0.41, "Vzz_axis": "at right angles to c (towards a neighbouring Sn)"}}, "mean_isomer_shift_mm_per_s": 0.42}, "ground_state": {"method": "r²SCAN", "program": "dft", "energy_above_hull_meV_per_atom": 20, "magnetic_order": "ferromagnetic"}, "notes_on_the_results": {"notes": ["No hyperfine field is given, since in our tests at Eu and Gd its contact part was 3 to 8 times the whole measured field.", "The remaining notes are on the crystal's structure and ground state.", "The crystal lies 20 meV per atom above another structure of this formula, one built by analogy with a form of Ce₅Sn₃, in space group I4/mcm."]}, "run_times": {"this_property": ["r²SCAN single point with electric field gradients, 2 runs (16 atoms, spin-polarised): 60 s (288 k-points) and 1.7 min (490 k-points) on 16 vCPUs (AMD EPYC)."]}}